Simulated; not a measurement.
{"formula": "SrHCl", "space_group": "P4/nmm", "property": "refractive index and optical absorption", "method": {"name": "r²SCAN by independent particles, moved to HSE06's gap, without excitons, local fields, phonons or spin–orbit coupling", "program": "dft", "known_error": "In our tests on 54 crystals with direct gaps over 1.2 eV, it missed the refractive index measured below the gap by 3% on average, while Abbe numbers were about a quarter too high, and absorption near the edge was often only half the measured."}, "notes": ["The onsets rest on HSE06's gap, which is too narrow in such halides, and leave out excitons, which lower a real edge and so take back part of that error. In our tests on five, that gap lay from 1.5 eV under the measured edge of absorption to 0.3 above it.", "The remaining notes are on the crystal's structure and ground state.", "The gap in r²SCAN is typically 20 to 30% too narrow, by our tests."], "structure": {"origin_choice": 2, "cell": {"a": 4.103, "c": 6.979}, "sites": [["Sr", "2c", 0.25, 0.25, 0.202], ["H", "2a", 0.75, 0.25, 0], ["Cl", "2c", 0.25, 0.25, 0.6489]], "relaxed_in": "r²SCAN", "starting_structure": "a measured one from the Crystallography Open Database"}, "values": {"refractive_index_at_long_wavelengths": 1.81, "electronic_permittivity": 3.29, "refractive_index_at_589_nm": 1.85, "birefringence_at_long_wavelengths": 0.0, "birefringence_at_589_nm": 0.002, "abbe_number": 35, "onset_of_direct_absorption_at_1_per_μm_eV": 5.12, "onset_above_band_gap_eV": 0.05, "onset_of_direct_absorption_at_10_per_μm_eV": 6.2, "direct_absorption_at_589_nm_per_μm": 0, "efficiency_of_an_ideal_solar_cell_0.5_μm_thick_by_direct_absorption_percent": 0.0}, "ground_state": {"method": "r²SCAN", "program": "dft", "energy_above_hull_meV_per_atom": 0, "magnetic_order": "none"}, "notes_on_the_results": {"notes": ["Every transition is moved up by 0.65 eV, which makes the least direct gap 5.08 eV, as in HSE06. That is also its band gap.", "The transition across r²SCAN's least direct gap, at Z, is allowed: its Kane energy 2|p|²/m is 1.33 eV, as a mean over polarisations (0.00 across c and 4.0 along c).", "Some polarisation reaches 1 per μm at 5.08 eV, and at 6.07 eV all of them do, a spread of 0.99 eV. By axis, it is first reached at 6.07 eV across c and 5.08 eV along c.", "Up to 12 eV, the mean ε₂, smoothed, has peaks of 6.1 at 6.9 eV, 4.8 at 9.4 eV and 3.9 at 11.1 eV."]}, "run_times": {"this_property": ["HSE06 single point with band energies (6 atoms, 75 k-points, bands at 6 k-points): 10 s on 16 vCPUs (AMD EPYC).", "r²SCAN single point with independent-particle optics, 2 runs (6 atoms, 128 k-points): 4 s (1 k-point for the optics, 23 empty bands) and 18 s (34 empty bands) on 4 vCPUs (AMD EPYC).", "Together these used 4.1 vCPU-minutes."]}}